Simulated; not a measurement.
{"formula": "Ca3Zn8Al", "space_group": "R3m", "property": "plasma frequency and Fermi velocity", "method": {"name": "r²SCAN", "program": "The DFT code and BoltzTraP2 26.3.1", "known_error": "In our tests on 28 metals, its plasma frequencies missed the measured ones by 13% in the median and were mostly too high, most of all in the magnets Fe and FeSn, at 1.7 and 2.6 times the measured."}, "notes": ["BoltzTraP2 interpolated the bands from 663 irreducible k-points. The sums over the Fermi surface are at 300 K, without spin–orbit coupling. The plasma frequency is Drude's, unscreened. All electrons are taken to have one mean free path λ, which isn't calculated. Correlations that make electrons heavier are left out."], "structure": {"cell": {"a": 5.405, "c": 26.216}, "sites": [["Ca", "3a", 0, 0, 0], ["Ca", "3a", 0, 0, 0.1258], ["Ca", "3a", 0, 0, 0.5057], ["Zn", "3a", 0, 0, 0.3141], ["Zn", "3a", 0, 0, 0.8148], ["Zn", "9b", 0.1657, 0.8343, 0.8984], ["Zn", "9b", 0.1671, 0.8329, 0.3956], ["Al", "3a", 0, 0, 0.6319]], "relaxed_in": "r²SCAN", "starting_structure": "a calculated one from the Alexandria database"}, "values": {"plasma_frequency_eV": 4.43, "rms_fermi_velocity_1e5_m_per_s": 6.17, "resistivity_times_mean_free_path_1e-16_ohm_m2": 16.8, "lowest_plasma_frequency_eV": 4.42, "highest_plasma_frequency_eV": 4.44, "resistivity_times_mean_free_path_along_best_axis_1e-16_ohm_m2": 16.1, "resistivity_times_mean_free_path_along_worst_axis_1e-16_ohm_m2": 18.3}, "ground_state": {"method": "r²SCAN", "program": "dft", "energy_above_hull_meV_per_atom": 105, "magnetic_order": "none"}, "notes_on_the_results": {"notes": ["The plasma frequency is 4.42 eV in the ab plane and 4.44 along c, with a root mean square of 4.43. On their own k-mesh, these sums have 0.36 states per eV and atom at the Fermi level.", "The resistivity times λ is 16.1 × 10⁻¹⁶ Ω m² in the ab plane and 18.3 along c, with a harmonic mean of 16.8."]}, "run_times": {"this_property": ["r²SCAN single point with band energies (12 atoms, 242 k-points, bands at 48 k-points): 75 s on 4 vCPUs (Intel Xeon).", "r²SCAN single point with band energies, 6 runs (12 atoms, 242 k-points): from 19 s (bands at 98 k-points) to 82 s (bands at 663 k-points) on 16 vCPUs, summing to 4.5 min.", "BoltzTraP2, band interpolation and Boltzmann transport, 4 runs (12 atoms, 8 bands): from 6 s (48 irreducible k-points) to 9 s (663 irreducible k-points) on 4 vCPUs (AMD EPYC), summing to 28 s.", "Together these used 80 vCPU-minutes."]}}